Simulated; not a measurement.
{"step": "Cu(Me-amd)* + H* → Cu* + HMe-amd*", "abbreviations": {"HMe-amd": "N,N'-dimethylacetamidine, C4H10N2", "Me-amd": "N,N'-dimethylacetamidinate, C4H9N2"}, "face": "Cu(111)", "about": "Part of a network of reactions for the thermal atomic layer deposition of Cu on itself. The slab was cut from the crystal at rev-vdW-DF2's lattice (a = 3.608 Å), and is 6.2 Å thick, with its lowest 50% of atoms held. In rev-vdW-DF2's tests of this slab with Cl, CO and an adatom, a finer k-mesh than the energies' moved an energy of adsorption by up to 0.02 eV (1.4%), a wider cell (where the site was the same) by 0.03 eV (2.2%), and more held layers by 0.04 eV (3.0%), where the percentages are of those energies' mean size.", "method": "Plane-wave PAW DFT in our DFT code. rev-vdW-DF2 made the structures and vibrations, from starts that learned potentials proposed, and r²SCAN+rVV10, optB88-vdW and RPBE are single points on those structures. optB88-vdW is close kin to rev-vdW-DF2, so their agreement shows little, and RPBE has no dispersion, so it binds large fragments too weakly. A star marks what is adsorbed. Each fragment is alone in its cell on a clean face, where a film that grows is crowded and rough. Energies are electronic, with no zero-point energy unless they say so. The slab is Cu64, with its lowest 32 atoms held, in a cell of 0.90 nm² by 25 Å, with a dipole correction. Its k-mesh is 2×2 shifted for structures and 4×4 shifted for energies, which are extrapolated from a Gaussian smearing of 0.2 eV. Each energy had a search for lower electronic states. rev-vdW-DF2's also tested for a magnet, and the other methods have spin only where it found one. Wavenumbers are with the slab held still, so by the reduced mass the stretch of a bond to one of its atoms is too low, by up to about half where that atom is much the lighter. Reactants and products are each at their lowest found, and apart, from runs that aren't among those timed here. For a metal complex that any cycle doses, a whole silane, H2, O2, O3 and N2O, that is only among the forms in which it lands from the gas. Atoms count as bonded within 1.22 times the sum of their covalent radii plus 0.1 Å, and hollows of different stacking aren't told apart.", "search": "The learned potential PET-MAD began 64 scans, and refined the lowest, which it also tried at 24 other places. Another learned potential climbed from 32 copies of the lowest tops. DFT tried 4 of the lowest paths, and a lower one may exist. Moves between sites and conformers are taken to be faster than the step. One calculator jumped between all these structures, which is the likely cause of any warning on its trajectory's energy.", "known_errors": ["Against 15 barriers of small molecules on Ru, Rh, Ir and NiAl, derived from measurements (three are those of functionals that match molecular beams, one of them RPBE), the mean absolute error was 0.41 eV (46% of the mean size) in rev-vdW-DF2, 0.50 (55%) in r²SCAN+rVV10, 0.35 (39%) in optB88-vdW and 0.16 (18%) in RPBE. On average rev-vdW-DF2 put the 7 from the gas 0.56 eV (77%) too low, the 5 splittings on the surface 0.29 eV (31%) too low and the 3 recombinations 0.28 eV (22%) too high. In rev-vdW-DF2, 29 differences between them of over 0.2 eV (0.87 on average) were 58% off, and 86% had the right sign. So rev-vdW-DF2 missed our pass mark (0.2 eV and 25%, with differences under 50% off and 85% right in sign). RPBE met it. Trends between faces are barely tested. No measured case had a halogen, a precursor or a large ligand, or was on Mo or a silicide.", "In all 26 whole reactions that were checked against tabulated enthalpies (of metal halides, carbonyls and RuO₄), all four methods put the way from the gaseous precursor to the film too far uphill, by a mean 1.6 to 1.9 eV a molecule (47% to 57% of the mean size). Their spread doesn't show this error, and how it's shared among the steps is unknown.", "A random 162 steps were searched again on PET-MAD alone, about three times as hard and from another seed. In rev-vdW-DF2 its top was over 0.1 eV lower (about 14% of a typical barrier) in 24, and that much higher in 11. Only 10 of the lower ones were converged saddles that lead to the products, and those were at most 0.5 eV lower.", "As a test of the program alone, VASP made r²SCAN+rVV10 single points on the same structures for 1099 steps of smaller fragments without spin. Its barriers differed from our DFT code's by a mean 0.004 eV (0.6% of their mean size), and by at most 0.03."], "outcome": "The top is a saddle that was converged on DFT's forces, with a negative curvature along its mode. DFT relaxations from its two sides gave the structures before and after it. Those could stop at 0.05 eV/Å, so either may be a shelf and no true minimum. It's the highest point of a path of several stages, not all of which DFT followed.", "top_above_the_reactants_eV": {"rev-vdW-DF2": 0.77, "r²SCAN+rVV10": 0.94, "optB88-vdW": 0.79, "RPBE": 0.68, "range": "0.26 eV, 33% of their mean size (0.17 eV without RPBE)"}, "reaction_energy_eV": {"rev-vdW-DF2": 0.05, "r²SCAN+rVV10": 0.33, "optB88-vdW": 0.02, "RPBE": -0.3, "range": "0.63 eV, 360% of their mean size (0.31 eV without RPBE)", "signs": "differ, but only by RPBE's"}, "rates": {"about": "By transition-state theory, at kT/h over the highest in free energy of the top and the two sides, with no tunnelling, diffusion or count of equivalent paths. Where two fragments meet, a constant is per site, and is to be multiplied by both coverages. The adsorbate's atoms vibrate harmonically on a rigid slab, with imaginary modes and those under 50 cm⁻¹ raised to that, which understates the entropy of what is loosely bound.", "°C": [200, 300, 400], "forward": {"rev-vdW-DF2_zero_point_change_to_the_top_eV": -0.08, "rev-vdW-DF2_prefactor_over_the_top_at_300_°C_per_s": "2.5e+13", "log10_rate_constant_per_s": {"rev-vdW-DF2": [6.0, 7.3, 8.3], "r²SCAN+rVV10": [4.1, 5.8, 7.0], "optB88-vdW": [5.7, 7.1, 8.1], "RPBE": [6.8, 8.1, 8.9], "range": [2.7, 2.3, 1.9], "range_without_RPBE": [1.9, 1.5, 1.3]}}, "backward": {"rev-vdW-DF2_zero_point_change_to_the_top_eV": -0.21, "rev-vdW-DF2_prefactor_over_the_top_at_300_°C_per_s": "9.6e+11", "log10_rate_constant_per_s": {"rev-vdW-DF2": [6.5, 7.5, 8.2], "r²SCAN+rVV10": [7.6, 8.4, 9.0], "optB88-vdW": [5.9, 7.0, 7.8], "RPBE": [3.7, 5.2, 6.2], "range": [3.9, 3.2, 2.8], "range_without_RPBE": [1.7, 1.4, 1.2]}}}, "in_rev-vdW-DF2": {"apart": {"Cu(Me-amd)*": "Cu to 4 Cu; N to 1 Cu (×2)", "H*": "H to 3 Cu", "Cu*": "Cu to 3 Cu", "HMe-amd*": "N to 1 Cu"}, "along_the_path": {"before": {"eV_against_the_top_on_the_structures_mesh": -0.64, "parting_Cu1–N12_Å": 1.89, "forming_N12–H17_Å": 2.93, "bonded": "Cu to 3 Cu; N to 1 Cu; H to 3 Cu"}, "top": {"eV_against_the_top_on_the_structures_mesh": 0.0, "parting_Cu1–N12_Å": 1.99, "forming_N12–H17_Å": 1.57, "bonded": "Cu to 3 Cu; N to 1 Cu; H to 2 Cu"}, "after": {"eV_against_the_top_on_the_structures_mesh": -0.73, "parting_Cu1–N12_Å": 2.12, "forming_N12–H17_Å": 1.04, "bonded": "Cu to 4 Cu; N to 1 Cu"}}, "at_the_top": {"bonds_to_the_slab_Å": {"Cu1–Cu(s)": [2.35, 2.4, 2.46], "N6–Cu(s)": [2.05], "H17–Cu(s)": [1.8, 1.82]}, "own_bonds_Å": {"C2–N6": 1.46, "N6–C7": 1.31, "C7–C8": 1.51, "Cu1–N12": 1.99, "C7–N12": 1.37, "N12–C13": 1.46}, "bader_charge_e": -0.13, "bader_charges_e": {"Cu1": 0.23, "C2": 0.32, "N6": -1.11, "C7": 0.99, "C8": 0.01, "N12": -1.04, "C13": 0.32}, "work_function_eV": {"clean": 5.02, "with_it": 3.5}, "d_band_centre_of_the_bonded_atoms_when_clean_eV": -2.44, "largest_move_of_a_slab_atom_Å": 0.29, "wavenumbers_cm-1": "993i 39 62 67 77 91 107 136 167 176 181 223 245 255 307 383 404 512 547 597 721 796 824 955 997 1019 1068 1091 1097 1125 1134 1319 1344 1378 1402 1412 1417 1432 1436 1443 1451 1508 2881 2902 2938 2939 2951 2964 2976 3007 3069", "structure_Å": "Cu1 0.00 0.00 1.82; C2 0.95 -4.26 2.89; H3 1.70 -4.62 2.16; H4 1.51 -4.00 3.81; H5 0.28 -5.11 3.12; N6 0.25 -3.11 2.33; C7 -0.59 -2.48 3.13; C8 -0.93 -3.02 4.49; H9 -1.52 -2.31 5.08; H10 -0.02 -3.26 5.05; H11 -1.51 -3.95 4.39; N12 -1.20 -1.34 2.67; C13 -2.38 -0.81 3.36; H14 -2.84 -0.06 2.70; H15 -3.13 -1.59 3.57; H16 -2.11 -0.30 4.31; H17 -1.76 -1.72 1.26; Cu(s) -1.10 -0.73 -0.12; Cu(s) 1.54 -0.65 0.01; Cu(s) 0.26 1.55 0.01; Cu(s) 0.27 -2.90 0.29; Cu(s) -2.34 -2.89 0.03"}}, "run_times": ["a search for a fragment's poses with the learned potential PET-MAD (80 atoms): 1,323 s on 16 vCPUs (AMD EPYC).", "a search for a step's saddles with the learned potential PET-MAD (81 atoms): 4,924 s on 16 vCPUs (AMD EPYC).", "rev-vdW-DF2 search for a saddle and its ends in our DFT code, with the learned potential PET-MAD choosing the steps, 2 runs (81 atoms): 700 to 1,091 s each on 16 vCPUs (AMD EPYC, Intel Xeon).", "rev-vdW-DF2 relaxation of a slab in our DFT code (64 atoms): 33 s on 16 vCPUs (AMD EPYC).", "rev-vdW-DF2 single point on a slab in our DFT code, with a search for lower electronic states, 3 runs (64 to 81 atoms): 22 to 1,603 s each on 16 vCPUs (AMD EPYC, Intel Xeon).", "r²SCAN+rVV10 single point on a slab in our DFT code, with a search for lower electronic states, 2 runs (64 to 81 atoms): 210 to 257 s each on 16 vCPUs (AMD EPYC).", "optB88-vdW single point on a slab in our DFT code, with a search for lower electronic states, 2 runs (64 to 81 atoms): 73 to 129 s each on 16 vCPUs (Intel Xeon).", "RPBE single point on a slab in our DFT code, with a search for lower electronic states, 2 runs (64 to 81 atoms): 50 to 72 s each on 16 vCPUs (AMD EPYC).", "searches for saddles and their ends with a learned potential, and not DFT (81 atoms): 15 s on one shared H100.", "rev-vdW-DF2 force constants of an adsorbate by finite differences in our DFT code, 3 runs (81 atoms): 541 to 829 s each on 16 vCPUs (AMD EPYC, Intel Xeon)."]}